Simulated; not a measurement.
{"formula": "BaNiSn2Ge", "space_group": "I4mm", "property": "surface energy and work function", "of": {"face": "(0 0 1)", "terminations": ["half a plane of Ba, with Ge at 0.79 Å beneath it as cut", "half a plane of Ba, with Ni at 1.59 Å beneath it as cut"]}, "method": {"name": "r²SCAN on a slab", "program": "dft", "known_error": "In our r²SCAN tests, work functions were 0.2 eV too low on average and up to 0.7 (37 faces of 16 crystals), and five elements' mean surface energies within 21% of measurement; compounds' are untested."}, "notes": ["The slab has no spin, so any moment that Ni would take up at the face is left out.", "The surface stress is rough: in our test on one face of a metal, it went from 0.8 to 1.9 N/m with the mesh and the thickness.", "The cut leaves half of one plane on each side, and a face that ends in a whole plane can have very different values.", "The cut breaks 18.1 Ba–Sn (3.54 to 3.59 Å), 9.0 Ba–Ge (3.42 Å), 9.0 Ba–Ni (3.68 Å) and 4.5 Ni–Ge (2.38 Å) bonds per nm², for the two new faces together.", "The slab's two sides differ, so its energy and stress are their means, and any pair of numbers is in the order of the terminations.", "The slab is bare and stoichiometric. A learned potential (PET-OMat) chose its cut and starting positions, from which r²SCAN relaxed it, with its middle held. A reconstruction may have been missed, and no other thickness was tried.", "The values leave out spin–orbit coupling."], "values": {"mean_surface_energy_J_per_m2": 0.93, "work_function_eV": [2.34, 1.55], "mean_tensile_surface_stress_averaged_over_directions_N_per_m": -0.1, "outer_atoms_move_out_from_slab_middle_A": [{"Ba": -0.09}, {"Ba": -0.26}]}, "structure": {"cell": {"a": 4.701, "c": 10.723}, "sites": [["Ba", "2a", 0, 0, 0], ["Ni", "2a", 0, 0, 0.3521], ["Sn", "4b", 0, 0.5, 0.2469], ["Ge", "2a", 0, 0, 0.5737]], "relaxed_in": "r²SCAN", "starting_structure": "a calculated one from the Open Quantum Materials Database", "slab": {"atoms": 30, "thickness_A": 16.1, "surface_cell": {"a": 6.65, "b": 6.65, "gamma": 90.0}}}, "ground_state": {"method": "r²SCAN", "program": "dft", "energy_above_hull_meV_per_atom": 48, "magnetic_order": "none"}, "notes_on_the_results": {"notes": ["Another cut of this face gives 0.83 J/m², as the mean of its two sides."]}, "run_times": {"this_property": ["The learned potential PET-OMat, first guess at the structure, which DFT may not use (5 atoms): 9 s on 4 vCPUs (AMD EPYC).", "The learned potential PET-OMat, screening and relaxations of candidate slabs, 3 runs (at most 112 atoms): from 39 s (1 face) to 2.4 min (12 faces) on 16 vCPUs (AMD EPYC), summing to 3.7 min.", "r²SCAN relaxation in a fixed cell, 5 runs (cell with vacuum): from 29 s (15 atoms, 64 k-points, 4 steps) to 2.4 min (40 atoms, 24 k-points, 5 steps) on 16 vCPUs (Intel Xeon), summing to 7.5 min.", "r²SCAN single point, 6 runs: from 46 s (10 atoms, 1,053 k-points) to 2.2 min (40 atoms, 54 k-points, cell with vacuum) on 16 vCPUs (Intel Xeon), summing to 9.5 min.", "r²SCAN single point, 4 runs: from 97 s (5 atoms, 1,872 k-points) to 3.0 min (5 atoms, 1,863 k-points) on 4 vCPUs (Intel Xeon), summing to 8.2 min.", "Together these used 6.1 vCPU-hours.", "These runs were for 5 cuts of its faces together."]}}